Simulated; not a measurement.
{"formula": "Cs3ZnH5", "space_group": "I4/mcm", "property": "self-trapping of a carrier as a small polaron", "of": {"carrier": "electron"}, "method": {"name": "r²SCAN supercell at one k-point, searched from several distortions in PBEsol, with the carrier's self-interaction avoided by taking its energy from an orbital of the distorted, neutral cell and its forces from a run with a twentieth of it", "program": "VASP 6.6.1, with our DFT code for the permittivities", "known_error": "In 34 cases in oxides and halides, of which only three were free holes, it agreed with measurement on whether a carrier traps itself."}, "notes": ["A starting distortion around a single atom was calculated for Cs and Zn, and for no other element.", "Only a few of the crystal's bonds and sites were distorted, so a trap elsewhere isn't ruled out.", "The remaining notes are on the crystal's structure and ground state.", "The gap in r²SCAN is typically 20 to 30% too narrow, by our tests."], "values": {"trapping_energy_eV": 0.0}, "structure": {"cell": {"a": 8.246, "c": 12.206}, "sites": [["Cs", "4a", 0, 0, 0.25], ["Cs", "8h", 0.1781, 0.6781, 0], ["Zn", "4b", 0, 0.5, 0.25], ["H", "4c", 0, 0, 0], ["H", "16l", 0.1149, 0.6149, 0.3297]], "relaxed_in": "r²SCAN", "starting_structure": "a calculated one from the Materials Project"}, "ground_state": {"method": "r²SCAN", "program": "our DFT code", "energy_above_hull_meV_per_atom": 0, "magnetic_order": "none"}, "notes_on_the_results": {"notes": ["The supercell has 72 atoms, and its images lie 11.7 Å apart. In that cell, at one mean-value k-point, away from Γ, VASP relaxed three starting distortions with PBEsol, in which none bound the electron, and then the likeliest of them with r²SCAN. In r²SCAN, at that k-point, the undistorted cell's lowest empty orbital is 82% on Cs and 18% on Zn, counting only what lies within spheres about the atoms, which would miss much of it if it is s-like.", "No self-trapped electron was found. From the likeliest starting structure it spread too far to count as localised in both functionals, even when the forces that it exerts on the atoms were artificially increased. So the trapping energy is given as 0. A large polaron, wider than the cell, isn't ruled out."]}, "run_times": {"this_property": ["Our DFT code, r²SCAN single point (18 atoms, 3×3×3 k-mesh): 7 s on 4 vCPUs (AMD EPYC).", "Our DFT code, r²SCAN DFPT Γ-point phonons, permittivity and Born charges with their ground state (18 atoms, 3×3×3 k-mesh, further k-points of its own for the field's response): 28 s on 16 vCPUs (AMD EPYC)."]}}